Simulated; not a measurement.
{"formula": "DyBe13", "space_group": "Fm-3c", "property": "electric field gradients and quadrupole couplings", "method": {"name": "r²SCAN", "program": "our DFT code", "known_error": "In our tests on 74 crystals, 83 quadrupole couplings of various elements lay typically 10% from the measured ones, and within 25% four times in five, though small ones can be far off."}, "notes": ["The gradients are for atoms at rest. Vzz is the tensor's principal value of largest size. A coupling is the size of eQVzz/h, for the isotope's tabulated quadrupole moment Q (Stone, IAEA, INDC(NDS)-0833, 2021). A site's number counts its element's sites in the structure's order.", "In our tests on five metals of lanthanides with 4f in the core, each relaxed in both codes, our DFT code's and VASP's gradients at atoms other than the lanthanide and Pt differed by up to a quarter, and small ones and their asymmetries by more.", "Any hyperfine field from the 4f moments of Dy is left out.", "The remaining notes are on the crystal's structure and ground state.", "Dy is calculated as trivalent, with its 4f electrons held in the core, so their moment and levels are left out. Its PAW file is pslibrary's, regenerated with an added f projector that was set by agreement with VASP."], "structure": {"cell": {"a": 10.178}, "sites": [["Dy", "8a", 0.25, 0.25, 0.25], ["Be", "8b", 0, 0, 0], ["Be", "96i", 0, 0.114, 0.1765]], "relaxed_in": "r²SCAN", "starting_structure": "a calculated one from the Materials Project"}, "values": {"sites": {"Dy": {"Vzz_1e21_V_per_m2": 0.0}, "Be1": {"Vzz_1e21_V_per_m2": 0.0}, "Be2": {"Vzz_1e21_V_per_m2": 0.14, "asymmetry": 0.57, "Vzz_axis": "towards a neighbouring Be", "isotope": "9Be", "quadrupole_coupling_size_MHz": 0.173, "highest_NQR_line_MHz": 0.091}}}, "ground_state": {"method": "r²SCAN", "program": "our DFT code", "energy_above_hull_meV_per_atom": 0, "magnetic_order_without_4f_moments": "none"}, "notes_on_the_results": {"notes": ["At Be2, a coarser mesh of k-points changes the gradient by 6%."]}, "run_times": {"this_property": ["Our DFT code, r²SCAN single point with electric field gradients, 2 runs (28 atoms): 7 s (6×6×6 k-mesh) and 16 s (7×7×7 k-mesh) on 4 vCPUs."]}}